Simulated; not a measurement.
{"formula": "Mg2GaGe", "space_group": "P2_1/m", "property": "orbital make-up of the electronic states", "method": {"name": "r²SCAN, with Löwdin's projections of the states", "program": "our DFT code", "known_error": "In our tests on 61 crystals, our DFT code and VASP agreed within 0.05 eV on a centre and 1 point on a share nine times in ten, but another choice of orbitals often changes a share by 10 to 60% of itself, and typically moves a centre by 0.1 eV, or by 0.3 for an early metal's d and 0.7 for a metal's p."}, "notes": ["Our DFT code projects the states on free atoms' orbitals, made orthogonal by Löwdin's method, and our own script averages over energy, so counts and shares are approximate.", "A shell's centre is the mean energy of the middle 80% of its filled states, over all its element's atoms, and its marks are the means around their 10% and 90% points. Its count includes its share of the bonds, so a formally empty shell has one too.", "Energies are from the Fermi level, and states are counted down to −17 eV. A shell may have gaps between its marks, so its centre is a mean and needn't be a level. Weight in a distant band can pull a mark far out, and the centre too.", "Densities of states are of both spins, and are converged to about 5%, except beside narrow peaks and in dips. Those at the Fermi level are averaged over about 0.1 eV, so beside a steep edge they take in its tail.", "The rest of the states lies in shells that aren't named, such as most elements' outer s, or in no orbital, as between the atoms. Most metals' empty p shells aren't projected on, so their neighbours' counts and shares take in part of that weight."], "values": {"filled_shells": {"Ga 4s": {"electrons_per_atom": 1.4, "centre_eV": -6.61, "lower_mark_eV": -10.6, "upper_mark_eV": -2.2}, "Ga 4p": {"electrons_per_atom": 3.0, "centre_eV": -3.17, "lower_mark_eV": -8.3, "upper_mark_eV": -0.7}, "Ge 4s": {"electrons_per_atom": 1.5, "centre_eV": -8.93, "lower_mark_eV": -10.9, "upper_mark_eV": -3.9}, "Ge 4p": {"electrons_per_atom": 3.7, "centre_eV": -3.33, "lower_mark_eV": -6.7, "upper_mark_eV": -1.1}}, "states_at_the_fermi_level_per_eV_per_atom": 0.19, "mean_states_per_eV_per_atom_in_ranges_from_the_fermi_level": {"−1.5 to 0 eV": 0.25, "−0.3 to 0 eV": 0.2, "0 to 0.3 eV": 0.19, "0 to 1.5 eV": 0.31}, "shares_at_the_fermi_level_percent": {"Ga 4p": 40, "Ge 4p": 34, "Ga 4s": 6, "Ge 4s": 4, "the rest": 16}, "states_at_the_fermi_level_per_eV_per_atom_of_its_element": {"Ga 4s": 0.046, "Ga 4p": 0.3, "Ge 4s": 0.028, "Ge 4p": 0.25}}, "structure": {"cell": {"a": 5.229, "b": 3.979, "c": 7.82, "beta": 104.01}, "sites": [["Mg", "2e", 0.1994, 0.25, 0.4306], ["Mg", "2e", 0.7043, 0.25, 0.9319], ["Ga", "2e", 0.622, 0.25, 0.2921], ["Ge", "2e", 0.1327, 0.25, 0.7917]], "relaxed_in": "r²SCAN", "starting_structure": "a calculated one from the Alexandria database"}, "ground_state": {"method": "r²SCAN", "program": "our DFT code", "energy_above_hull_meV_per_atom": 80, "magnetic_order": "none"}, "notes_on_the_results": {"notes": ["Within 1.5 eV of the Fermi level the density of states, per eV and atom and averaged over about 0.1 eV, is highest (0.45) at the upper end of that range. Within 1.5 eV of the Fermi level it is lowest (0.19) at +0.10 eV."]}, "run_times": {"this_property": ["Our DFT code, r²SCAN single point with density of states (8 atoms, 315 k-points, 1,989-point k-mesh for the density of states): 39 s on 16 vCPUs (Intel Xeon)."]}}